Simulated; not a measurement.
{"formula": "C28H24N2S2", "space_group": "P-1", "property": "band gap", "method": {"name": "HSE06, without phonons or spin–orbit coupling, but for the values that name the coupling", "program": "dft", "known_error": ""}, "notes": ["HSE06's band edges were sought on its k-mesh, at points where the ground state's bands lie at or near their edges, and where its own levels pointed to a narrower gap. So a place that symmetry doesn't fix is usually taken from those bands, and is only rough.", "Coordinates of k are in the reciprocal axes of the conventional cell."], "structure": {"cell": {"a": 7.12, "b": 7.722, "c": 11.433, "alpha": 90.65, "beta": 95.45, "gamma": 117.97}, "sites": [["C", "2i", 0.0329, 0.3134, 0.2918], ["C", "2i", 0.0184, 0.857, 0.6501], ["C", "2i", 0.0645, 0.5708, 0.6867], ["C", "2i", 0.1671, 0.9151, 0.5684], ["C", "2i", 0.2162, 0.8885, -0.0061], ["C", "2i", 0.2116, 0.6259, 0.6019], ["C", "2i", 0.2304, 0.705, 0.1712], ["C", "2i", 0.2457, 0.0599, 0.9421], ["C", "2i", 0.2593, 0.7982, 0.5439], ["C", "2i", 0.2771, 0.8924, 0.1137], ["C", "2i", 0.3104, 0.5066, 0.5735], ["C", "2i", 0.3376, 0.2369, 0.0094], ["C", "2i", 0.3713, 0.0707, 0.1808], ["C", "2i", 0.4034, 0.2426, 0.1287], ["H", "2i", 0.0576, 0.0544, 0.3304], ["H", "2i", 0.1467, 0.3532, 0.2278], ["H", "2i", 0.1467, 0.7506, 0.9409], ["H", "2i", 0.2104, 0.0499, 0.5243], ["H", "2i", 0.1961, 0.0554, 0.8491], ["H", "2i", 0.2112, 0.5908, 0.1067], ["H", "2i", 0.2479, 0.359, 0.6053], ["H", "2i", 0.3536, 0.7247, 0.2427], ["H", "2i", 0.3703, 0.8362, 0.4783], ["H", "2i", 0.3554, 0.3688, 0.9685], ["H", "2i", 0.4209, 0.0745, 0.274], ["H", "2i", 0.4798, 0.381, 0.1814], ["N", "2i", 0.4676, 0.5694, 0.5102], ["S", "2i", 0.0205, 0.3644, 0.7665]], "relaxed_in": "r²SCAN+rVV10", "starting_structure": "a measured one from the Crystallography Open Database"}, "values": {"band_gap_eV": 2.73, "gap_type": "indirect", "valence_top_at": "zone-boundary point k = (0.5, 0, −0.5)", "conduction_bottom_at": "zone-boundary point k = (0, 0, 0.5)", "least_direct_gap_eV": 2.93, "least_direct_gap_at": "near k = (−0.04, 0.4, 0.18)", "band_gap_with_spin_orbit_eV": 2.73}, "ground_state": {"method": "r²SCAN+rVV10", "program": "dft", "energy_above_hull_meV_per_atom": 201, "band_gap_eV": 2.06, "magnetic_order": "none"}, "notes_on_the_results": {"notes": ["Spin–orbit coupling doesn't change the gap in r²SCAN on this structure, and so is taken not to change HSE06's.", "The remaining notes are on the crystal's structure and ground state.", "Its volume ends 7% smaller than in the measured structure from which it began. The calculation leaves out thermal and zero-point expansion."]}, "run_times": {"this_property": ["HSE06 single point with band energies (56 atoms, 18 k-points, bands at 8 k-points): 45 s on 32 vCPUs (Intel Xeon).", "r²SCAN single point, 2 runs (56 atoms): 7 s (18 k-points) and 18 s (80 k-points) on 16 vCPUs (AMD EPYC).", "r²SCAN single point with band energies, 3 runs (56 atoms, 18 k-points): from 10 s (bands at 15 k-points) to 18 s (bands at 74 k-points) on 16 vCPUs (AMD EPYC), summing to 46 s.", "r²SCAN+SOC single point with band energies (56 atoms, 18 k-points, with a search for the band edges over many further k-points): 31 s on 16 vCPUs (AMD EPYC).", "Together these used 51 vCPU-minutes.", "Of these, the runs added for a study of the band edges with spin–orbit coupling (methods run: r²SCAN, r²SCAN+SOC) used 27 vCPU-minutes.", "A calculation may also rest on runs that weren't added for it."]}}